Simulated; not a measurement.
{"formula": "LaTaIr", "space_group": "P4/nmm", "property": "plasma frequency and Fermi velocity", "method": {"name": "r²SCAN", "program": "The DFT code and BoltzTraP2 26.3.1", "known_error": "In our tests on 28 metals, its plasma frequencies missed the measured ones by 13% in the median and were mostly too high, most of all in the magnets Fe and FeSn, at 1.7 and 2.6 times the measured."}, "notes": ["BoltzTraP2 interpolated the bands from 356 irreducible k-points. The sums over the Fermi surface are at 300 K, without spin–orbit coupling. The plasma frequency is Drude's, unscreened. All electrons are taken to have one mean free path λ, which isn't calculated. Correlations that make electrons heavier are left out."], "values": {"plasma_frequency_eV": 4.17, "rms_fermi_velocity_1e5_m_per_s": 4.68, "resistivity_times_mean_free_path_1e-16_ohm_m2": 13.9, "lowest_plasma_frequency_eV": 3.85, "highest_plasma_frequency_eV": 4.32, "resistivity_times_mean_free_path_along_best_axis_1e-16_ohm_m2": 13.2, "resistivity_times_mean_free_path_along_worst_axis_1e-16_ohm_m2": 15.7}, "structure": {"origin_choice": 2, "cell": {"a": 4.559, "c": 6.858}, "sites": [["La", "2c", 0.25, 0.25, 0.3734], ["Ta", "2a", 0.75, 0.25, 0], ["Ir", "2c", 0.25, 0.25, 0.8209]], "relaxed_in": "r²SCAN", "starting_structure": "a calculated one from the Alexandria database"}, "ground_state": {"method": "r²SCAN", "program": "dft", "energy_above_hull_meV_per_atom": 67, "magnetic_order": "none"}, "notes_on_the_results": {"notes": ["The plasma frequency is 4.32 eV in the ab plane and 3.85 along c, with a root mean square of 4.17. On their own k-mesh, these sums have 0.72 states per eV and atom at the Fermi level.", "The resistivity times λ is 13.2 × 10⁻¹⁶ Ω m² in the ab plane and 15.7 along c, with a harmonic mean of 13.9."]}, "run_times": {"this_property": ["r²SCAN single point with band energies, 2 runs (6 atoms, 288 k-points): 19 s (bands at 60 k-points) and 21 s (bands at 144 k-points) on 4 vCPUs (Intel Xeon).", "r²SCAN single point with band energies, 3 runs (6 atoms, 288 k-points): from 12 s (bands at 356 k-points) to 16 s (bands at 320 k-points) on 16 vCPUs (Intel Xeon), summing to 42 s.", "BoltzTraP2, band interpolation and Boltzmann transport, 3 runs (6 atoms, 5 bands): from 2 s (144 irreducible k-points) to 3 s (356 irreducible k-points) on 4 vCPUs (AMD EPYC), summing to 8 s.", "Together these used 14 vCPU-minutes."]}}